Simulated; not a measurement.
{"material": "amorphous Fe₆₇B₂₀W₈Zr₅", "nominal_atomic_percent": {"B": 20.0, "Fe": 67.0, "W": 8.0, "Zr": 5.0}, "how_its_cells_were_made": "The learned potential PET-OMat-S 1.0 cooled 4 melts of about 100 atoms (starting temperature 3600 to 4000 K) at 98 to 110 K/ps, with its pressure corrected to DFT's, to 45% of their starting temperature, and then to 300 K in a few ps. VASP, in r²SCAN at one k-point, with collinear spin from a ferromagnetic start, then relaxed each glass's atoms and volume at 0 K. So fast a quench leaves more disorder than a real glass has, and the composition may really crystallise or unmix.", "cell": "Number 3 of 4. One cell's values scatter about the glass's.", "atoms_in_the_cell": {"B": 20, "Fe": 67, "W": 8, "Zr": 5}, "structure": {"method": "A learned potential's quench, relaxed in r²SCAN by VASP.", "cubic_cell_side_angstrom": 10.444, "positions_angstrom": {"B": [[4.9, 3.68, 0.94], [9.68, 1.89, 8.85], [8.86, 3.57, 6.15], [8.12, 0.3, 6.14], [10.06, 8.16, 6.56], [8.12, 0.86, 0.93], [5.51, 0.6, 9.11], [9.32, 4.28, 2.11], [3.55, 8.39, 2.87], [2.09, 1.62, 10.18], [0.14, 8.43, 4.81], [4.72, 7.11, 9.35], [3.09, 1.4, 3.84], [2.75, 9.18, 8.05], [6.02, 2.4, 3.47], [10.27, 4.56, 6.37], [2.27, 10.26, 6.71], [1.75, 5.3, 4.27], [6.17, 6.32, 1.44], [8.38, 9.11, 6.53]], "Fe": [[2.47, 9.99, 10.06], [4.6, 6.65, 2.81], [6.56, 9.6, 5.35], [0.18, 6.32, 5.24], [0.38, 9.71, 3.05], [8.28, 6.17, 1.52], [3.35, 5.3, 8.81], [2.1, 1.12, 1.97], [5.87, 5.75, 8.36], [8.81, 9.78, 4.32], [9.37, 0.04, 7.94], [4.16, 2.45, 2.42], [4.61, 4.27, 6.78], [6.32, 10.12, 0.48], [3.62, 0.73, 8.28], [8.34, 1.93, 7.16], [4.3, 1.39, 0.11], [4.72, 9.12, 8.97], [4.54, 8.19, 4.7], [8.65, 9.47, 1.79], [8.44, 9.59, 9.88], [1.2, 0.86, 8.26], [8.23, 5.86, 9.1], [2.58, 9.87, 4.43], [3.02, 3.41, 0.18], [6.49, 7.77, 7.05], [8.96, 2.8, 0.52], [4.56, 8.15, 0.87], [0.68, 8.86, 8.36], [6.91, 4.48, 0.21], [7.08, 0.56, 3.01], [4.99, 0.78, 4.43], [8.41, 7.52, 5.27], [5.18, 3.42, 9.25], [4.46, 3.25, 4.64], [2.0, 4.46, 6.17], [0.86, 1.43, 4.22], [0.36, 2.57, 6.75], [6.1, 5.87, 5.37], [9.62, 7.63, 3.15], [4.3, 9.7, 6.47], [1.71, 5.34, 0.06], [6.93, 9.94, 8.01], [9.8, 4.98, 0.12], [6.3, 2.16, 1.29], [4.59, 5.64, 0.36], [2.11, 9.23, 1.69], [3.77, 5.53, 4.71], [5.88, 4.58, 2.75], [2.78, 1.62, 5.93], [2.45, 7.02, 1.56], [1.7, 8.34, 6.24], [8.31, 5.5, 3.84], [9.26, 3.89, 8.3], [10.1, 3.85, 4.3], [0.24, 10.38, 5.95], [8.73, 7.92, 8.15], [2.65, 7.62, 9.6], [7.04, 3.56, 5.07], [9.57, 1.29, 2.54], [0.72, 3.15, 9.48], [6.98, 3.92, 7.57], [8.41, 5.62, 6.53], [2.07, 7.4, 3.99], [8.86, 1.79, 4.85], [2.13, 3.28, 3.96], [7.9, 3.07, 2.8]], "W": [[0.84, 3.17, 1.57], [0.49, 5.68, 2.51], [4.45, 10.33, 2.25], [2.78, 2.99, 8.13], [3.13, 4.75, 2.32], [6.81, 7.57, 10.17], [7.35, 1.83, 9.38], [0.03, 0.59, 0.17]], "Zr": [[6.79, 8.07, 3.02], [0.58, 6.1, 8.1], [3.77, 7.01, 6.98], [5.65, 1.66, 6.81], [10.38, 7.8, 0.33]]}}, "density": {"method": "The volume that VASP's r²SCAN gave after the learned potential's quench.", "known_error": "Against 31 measured amorphous metals it was 3% high on average, and its root-mean-square error in a change was 9%.", "g_per_cm3": 8.58}}